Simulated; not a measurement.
{"formula": "La4RhAg3", "space_group": "P4/mmm", "property": "plasma frequency and Fermi velocity", "method": {"name": "r²SCAN", "program": "The DFT code and BoltzTraP2 26.3.1", "known_error": "In our tests on 28 metals, its plasma frequencies missed the measured ones by 13% in the median and were mostly too high, most of all in the magnets Fe and FeSn, at 1.7 and 2.6 times the measured."}, "notes": ["BoltzTraP2 interpolated the bands from 110 irreducible k-points. The sums over the Fermi surface are at 300 K, without spin–orbit coupling. The plasma frequency is Drude's, unscreened. All electrons are taken to have one mean free path λ, which isn't calculated. Correlations that make electrons heavier are left out."], "structure": {"cell": {"a": 3.718, "c": 15.286}, "sites": [["La", "2g", 0, 0, 0.109], ["La", "2g", 0, 0, 0.3704], ["Rh", "1c", 0.5, 0.5, 0], ["Ag", "1d", 0.5, 0.5, 0.5], ["Ag", "2h", 0.5, 0.5, 0.2437]], "relaxed_in": "r²SCAN", "starting_structure": "a calculated one from the Alexandria database"}, "values": {"plasma_frequency_eV": 3.93, "rms_fermi_velocity_1e5_m_per_s": 4.29, "resistivity_times_mean_free_path_1e-16_ohm_m2": 14.7, "lowest_plasma_frequency_eV": 3.84, "highest_plasma_frequency_eV": 3.97, "resistivity_times_mean_free_path_along_best_axis_1e-16_ohm_m2": 14.0, "resistivity_times_mean_free_path_along_worst_axis_1e-16_ohm_m2": 16.5}, "ground_state": {"method": "r²SCAN", "program": "dft", "energy_above_hull_meV_per_atom": 46, "magnetic_order": "none"}, "notes_on_the_results": {"notes": ["The plasma frequency is 3.97 eV in the ab plane and 3.84 along c, with a root mean square of 3.93. On their own k-mesh, these sums have 0.85 states per eV and atom at the Fermi level.", "The resistivity times λ is 14.0 × 10⁻¹⁶ Ω m² in the ab plane and 16.5 along c, with a harmonic mean of 14.7."]}, "run_times": {"this_property": ["r²SCAN single point with band energies (8 atoms, 256 k-points, bands at 45 k-points): 25 s on 4 vCPUs (AMD EPYC).", "r²SCAN single point with band energies, 2 runs (8 atoms, 256 k-points): 12 s (bands at 110 k-points) and 17 s (bands at 320 k-points) on 16 vCPUs (AMD EPYC).", "BoltzTraP2, band interpolation and Boltzmann transport, 2 runs (8 atoms, 7 bands): 4 s (45 irreducible k-points) and 4 s (110 irreducible k-points) on 4 vCPUs (AMD EPYC).", "Together these used 9.9 vCPU-minutes."]}}